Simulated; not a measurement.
{"formula": "RhPt6Cu", "space_group": "P4/mmm", "property": "orbital make-up of the electronic states", "method": {"name": "r²SCAN, with Löwdin's projections of the states", "program": "our DFT code", "known_error": "In our tests on 61 crystals, our DFT code and VASP agreed within 0.05 eV on a centre and 1 point on a share nine times in ten, but another choice of orbitals often changes a share by 10 to 60% of itself, and typically moves a centre by 0.1 eV, or by 0.3 for an early metal's d and 0.7 for a metal's p."}, "notes": ["Our DFT code projects the states on free atoms' orbitals, made orthogonal by Löwdin's method, and our own script averages over energy, so counts and shares are approximate.", "A shell's centre is the mean energy of the middle 80% of its filled states, over all its element's atoms, and its marks are the means around their 10% and 90% points. Its count includes its share of the bonds, so a formally empty shell has one too.", "Energies are from the Fermi level, and states are counted down to −12 eV. A shell may have gaps between its marks, so its centre is a mean and needn't be a level. Weight in a distant band can pull a mark far out, and the centre too.", "Densities of states are of both spins, and are converged to about 5%, except beside narrow peaks and in dips. Those at the Fermi level are averaged over about 0.1 eV, so beside a steep edge they take in its tail.", "The rest of the states lies in shells that aren't named, such as most elements' outer s, or in no orbital, as between the atoms. Most metals' empty p shells aren't projected on, so their neighbours' counts and shares take in part of that weight.", "These states are calculated without spin–orbit coupling, which would split Pt 5d.", "The remaining notes are on the crystal's structure and ground state.", "The magnetic orders were compared without spin–orbit coupling, which is strong on Rh, and can change which is lowest.", "r²SCAN can give a metal moments that are too large, or that the real one lacks, and can choose the wrong order."], "structure": {"cell": {"a": 3.895, "c": 7.756}, "sites": [["Rh", "1a", 0, 0, 0], ["Pt", "1c", 0.5, 0.5, 0], ["Pt", "1d", 0.5, 0.5, 0.5], ["Pt", "4i", 0, 0.5, 0.2537], ["Cu", "1b", 0, 0, 0.5]], "relaxed_in": "r²SCAN", "starting_structure": "a calculated one from the Alexandria database"}, "values": {"filled_shells": {"Rh 4d": {"electrons_per_atom": 8.2, "centre_eV": -2.81, "lower_mark_eV": -5.9, "upper_mark_eV": -0.5}, "Pt 5d": {"electrons_per_atom": 8.9, "centre_eV": -3.53, "lower_mark_eV": -6.1, "upper_mark_eV": -0.8}, "Cu 3d": {"electrons_per_atom": 9.7, "centre_eV": -2.25, "lower_mark_eV": -4.1, "upper_mark_eV": -0.9}}, "states_at_the_fermi_level_per_eV_per_atom": 0.97, "mean_states_per_eV_per_atom_in_ranges_from_the_fermi_level": {"−1.5 to 0 eV": 1.32, "−0.3 to 0 eV": 1.01, "0 to 0.3 eV": 1.02, "0 to 1.5 eV": 0.59}, "shares_at_the_fermi_level_percent": {"Pt 5d": 75, "Rh 4d": 17, "Cu 3d": 2, "the rest": 6}, "states_at_the_fermi_level_per_eV_per_atom_of_its_element": {"Rh 4d": 1.29, "Pt 5d": 0.97, "Cu 3d": 0.18}}, "ground_state": {"method": "r²SCAN", "program": "our DFT code", "energy_above_hull_meV_per_atom": 4, "magnetic_order": "ferromagnetic"}, "notes_on_the_results": {"notes": ["Within 1.5 eV of the Fermi level the density of states, per eV and atom and averaged over about 0.1 eV, is highest (1.45) at −0.75 eV. Within 1.5 eV of the Fermi level it is lowest (0.25) at the upper end of that range."]}, "run_times": {"this_property": ["Our DFT code, r²SCAN single point with density of states, 2 runs (8 atoms, 2,601-point k-mesh for the density of states, spin-polarised): 32 s (405 k-points) and 65 s (1,372 k-points) on 16 vCPUs (AMD EPYC)."]}}